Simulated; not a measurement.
{"formula": "SnVO2", "space_group": "C2/m", "property": "band gap", "method": {"name": "HSE06, without phonons or spin–orbit coupling", "program": "dft", "known_error": "In our tests HSE06 left no gap in two magnets that are measured to have one of about 1 eV or more."}, "notes": ["The calculation keeps the crystal's symmetry, so it could miss a gap that needs orbitals or charges to order, or atoms to pair.", "The remaining notes are on the crystal's structure and ground state.", "r²SCAN+U can choose the wrong magnetic order, or give one to a crystal that really has none.", "With a U, an order of the d orbitals can distort a crystal far more than it really does."], "caution": "The crystal's structure or ground state is in some doubt; see the notes after the results.", "structure": {"cell": {"a": 5.453, "b": 3.03, "c": 6.817, "beta": 104.52}, "sites": [["Sn", "2a", 0, 0, 0], ["V", "2d", 0, 0.5, 0.5], ["O", "4i", 0.1127, 0, 0.3468]], "relaxed_in": "r²SCAN+U (U = 1 eV on V)", "starting_structure": "a calculated one from the Alexandria database"}, "values": {"band_gap_eV": 0.0, "sizes_of_the_largest_moments_within_atomic_spheres_μB": {"V": 1.55}}, "ground_state": {"method": "r²SCAN+U", "program": "dft", "energy_above_hull_meV_per_atom": 110, "band_gap_eV": 0.0, "band_gap_with_spin_orbit_eV": 0.0, "magnetic_order": "antiferromagnetic", "kind_of_order_is_decided_in_this_method": false}, "notes_on_the_results": {"notes": ["The remaining notes are on the crystal's structure and ground state.", "The crystal's relaxation began in space group R-3m with 4 atoms in the primitive cell, and didn't keep that symmetry.", "The magnetic order is undecided, since the lowest states are too close to rank with confidence.", "The crystal comes out as a metal with its U, which suits insulators: a U favours moments, and an order of charges or orbitals that would open a gap can be missed."]}, "run_times": {"this_property": ["HSE06 single point with band energies (8 atoms, 144 k-points, bands at 9 k-points, spin-polarised): 8.8 min on 16 vCPUs (AMD EPYC).", "PBEsol+U single point, 2 runs (8 atoms, 30 k-points, spin-polarised): 3 to 5 s each on 4 vCPUs (AMD EPYC).", "PBEsol+U search for the lowest filling of the orbitals (8 atoms, 30 k-points, spin-polarised, light settings): 19 s on 4 vCPUs (AMD EPYC).", "HSE06 single point with band energies, with its SCF unconverged, 2 runs (8 atoms, 144 k-points, bands at 9 k-points, spin-polarised): 51 s to 2.7 min each on 16 vCPUs (AMD EPYC).", "Together these used 3.3 vCPU-hours."]}}